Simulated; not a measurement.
{"formula": "CaBi2O5", "space_group": "C2/c", "property": "Bader charges", "method": {"name": "r²SCAN, with Bader's analysis of the density", "program": "our DFT code", "known_error": "In our tests on over 100 crystals, our DFT code's and VASP's mean charges of an element differed by 0.01 e in the median, and by about 0.3 e at most, in perchlorates, where our DFT code's match a calculation with all the electrons."}, "notes": ["Sites are numbered by element in the order of the structure's list, and are given only where an element's atoms differ by 0.05 e or more.", "A Bader charge is not an oxidation state: in a salt it's usually smaller, and in an alloy it also counts how the atoms share the space.", "Our own script averages the atoms' charges, and gives any maximum of the density on a bond between two like atoms of a non-metal or metalloid to those atoms.", "The values leave out spin–orbit coupling."], "caution": "The crystal's structure or ground state is in some doubt; see the notes after the results.", "structure": {"cell": {"a": 12.846, "b": 11.474, "c": 11.177, "beta": 90.48}, "sites": [["Ca", "4e", 0, 0.1771, 0.25], ["Ca", "8f", 0.1659, 0.3601, 0.0715], ["Bi", "8f", 0.0033, 0.1419, 0.9424], ["Bi", "8f", 0.1613, 0.3656, 0.4316], ["Bi", "8f", 0.167, 0.3189, 0.7519], ["O", "4e", 0, 0.7386, 0.25], ["O", "8f", 0.0024, 0.2937, 0.4271], ["O", "8f", 0.0055, 0.0411, 0.1055], ["O", "8f", 0.1626, 0.4438, 0.6168], ["O", "8f", 0.1589, 0.2024, 0.5936], ["O", "8f", 0.1619, 0.2031, 0.9078], ["O", "8f", 0.1591, 0.4473, 0.8809], ["O", "8f", 0.1784, 0.2375, 0.2479]], "relaxed_in": "r²SCAN", "starting_structure": "a calculated one from the Materials Project"}, "values": {"mean_charges_e": {"Ca": 1.61, "Bi": 2.23, "O": -1.22}, "charges_of_unlike_sites_e": {"Bi1": 2.19, "Bi2": 1.98, "Bi3": 2.53, "O1": -1.15, "O2": -1.3, "O3": -1.17, "O4": -1.21, "O5": -1.17, "O6": -1.21, "O7": -1.22, "O8": -1.25}, "mean_basin_volumes_Å3": {"Ca": 12.4, "Bi": 17.2, "O": 17.6}}, "ground_state": {"method": "r²SCAN", "program": "our DFT code", "energy_above_hull_meV_per_atom": 93, "magnetic_order": "none"}, "notes_on_the_results": {"notes": ["The remaining notes are on the crystal's structure and ground state.", "Another structure of this formula, one from the Materials Project in space group Pbca, lies 85 meV per atom below the crystal.", "The ground state's band edges weren't searched for again with spin–orbit coupling, so its gap with that may be too wide.", "In r²SCAN, a gap as narrow as this crystal's is often half the real one, or less."]}, "run_times": {"this_property": ["Our DFT code, r²SCAN single point with Bader charges (48 atoms, 60 k-points): 40 s on 16 vCPUs (AMD EPYC)."]}}